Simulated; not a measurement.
{"formula": "RbReF6", "space_group": "R-3m", "property": "band gap", "method": {"name": "HSE06, without phonons or spin–orbit coupling", "program": "our DFT code", "known_error": "In our one test on a magnet of a 4d or 5d metal HSE06's gap was about 2 eV wider than the measured one, and in 44 magnetic insulators of 3d metals it missed by 0.7 eV on average."}, "notes": ["Spin–orbit coupling, which is left out, may change this gap.", "Coordinates of k are in the reciprocal axes of the conventional cell.", "The remaining notes are on the crystal's structure and ground state.", "The magnetic orders were compared without spin–orbit coupling, which is strong on Re, and can change which is lowest.", "r²SCAN can choose the wrong magnetic order, or give one to a crystal that really has none."], "caution": "The crystal's structure or ground state is in some doubt; see the notes after the results.", "structure": {"cell": {"a": 7.731, "c": 7.671}, "sites": [["Rb", "3a", 0, 0, 0], ["Re", "3b", 0, 0, 0.5], ["F", "18h", 0.1135, 0.8865, 0.6468]], "relaxed_in": "r²SCAN", "starting_structure": "a calculated one, made by putting other elements into a structure from the Materials Project or the Crystallography Open Database and relaxing it with the learned potential PET-OMat"}, "values": {"band_gap_eV": 1.83, "gap_type": "direct", "valence_top_at": "zone-boundary point k = (0.5, 0.5, 0)", "conduction_bottom_at": "zone-boundary point k = (0.5, 0.5, 0)", "least_direct_gap_eV": 1.83, "band_gap_with_spin_orbit_eV": null}, "ground_state": {"method": "r²SCAN", "program": "our DFT code", "energy_above_hull_meV_per_atom": 0, "band_gap_eV": 0.34, "band_gap_with_spin_orbit_eV": 0.37, "magnetic_order": "ferromagnetic", "kind_of_order_is_decided_in_this_method": false}, "repeats": [{"of": "relaxation and ground state", "report": ["Where the record gives no value, any figure that this repeat has for it isn't a value either.", "VASP relaxed RbReF₆ again in r²SCAN, from our DFT code's structure but with its own starting spins, with VASP's own PAW files and energies of the elements. Our DFT code's values are in brackets.", "It has space group R-3m, with a = 7.736 Å (7.731 Å), c = 7.669 Å (7.671 Å), and no atom shifted by more than 0.004 Å within the cell.", "Formation energy: −2.654 eV per atom (−2.640).", "Volume: 16.56 Å³ per atom (16.55).", "Gap in HSE06: 1.78 eV (1.83).", "Gap in r²SCAN: 0.38 eV (0.34).", "Net moment: 2.00 μB per formula unit (2.00).", "Largest site moment: 0.93 μB (0.91).", "Magnetism: undecided, since the lowest states are too close to rank with confidence. One has opposed spins and no net moment, and the results here are for another, which is ferromagnetic, with a net moment of 2.00 μB per formula unit (μ₀M = 0.176 T). The moments within atomic spheres, whose radii are about 0.4 of each atom's shortest bond and so grow with it, are Re 0.93, F 0.06 μB.", "This is the lowest state found from 13 collinear starts. On one structure close to the final one, rougher runs with fewer k-points give the states these energies in meV per Re, by the share of Re–Re pairs that are opposed: parallel, 0; none at 5.10 Å and all at 5.24 Å, +0.2; all at 5.10 Å and all at 5.24 Å, +9.6; half at 5.10 Å and none at 5.24 Å, +33. With each relaxed and with the full k-points, the best other state lies within 0.1 meV per Re of it. In the rougher runs, an opposed order at +9.6 meV per Re has a gap in r²SCAN that is 0.18 eV wider than parallel spins'. The list leaves out further states, from +35 up.", "The written symmetry leaves electrons in a partly filled degenerate level, so strains that split it were tried too, and led to this state.", "Parallel spins gain 109 meV per Re on leaving the crystal's symmetry, under which the electrons share a degenerate level's orbitals equally. That comes from filling some of those orbitals rather than others, together with the distortion, and mostly from the filling if the atoms hardly move.", "That distortion strains the crystal by up to 1.7% and shifts atoms by up to 0.02 Å, which is averaged out in the structure above.", "For the gap, VASP ran HSE06 on a coarse k-mesh. Its gap is corrected by the change in our DFT code's from that mesh to the ground state's, which is under 0.01 eV."], "run_times": {"this_calculation": ["The learned potential PET-OMat, finite-difference Hessian to precondition DFT's relaxation, 3 runs: from 8 s (8 atoms) to 11 s (16 atoms) on 4 vCPUs (AMD EPYC), summing to 29 s.", "Our DFT code, HSE06 single point with band energies (8 atoms, 3×3×3 k-mesh, bands at 1 k-point, spin-polarised): 16 s on 16 vCPUs (Intel Xeon)."]}}], "notes_on_the_results": {"notes": ["Both edges belong to the majority spin.", "HSE06 with spin–orbit coupling isn't set up here for magnets. The change that the coupling makes in r²SCAN would leave a gap of 1.86 eV, but what it does to this partly filled shell there needn't hold in HSE06.", "The remaining notes are on the crystal's structure and ground state.", "The magnetic order is undecided, since the lowest states are too close to rank with confidence.", "A distortion to a lower symmetry strains the crystal by up to 2.0% and shifts atoms by up to 0.02 Å, which is averaged out in the structure that is given."]}, "run_times": {"this_property": ["Our DFT code, HSE06 single point with band energies (8 atoms, 48 k-points, bands at 3 k-points, spin-polarised): 29 s on 16 vCPUs (Intel Xeon)."]}}